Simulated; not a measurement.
{"formula": "KVMoF6", "space_group": "P312", "property": "refractive index and optical absorption", "method": {"name": "r²SCAN+U by independent particles, moved to HSE06's gap, without excitons, local fields, phonons or spin–orbit coupling", "program": "dft", "known_error": "We have no test on magnets, and in our tests on 54 other crystals with direct gaps over 1.2 eV, it missed the refractive index measured below the gap by 3% on average."}, "notes": ["In a magnet one shift for all transitions is crude, and those within an ion's own shell, which colour many such crystals, are missing.", "The onsets share the error of HSE06's gap. In our tests on 44 magnetic insulators of 3d metals, HSE06 missed the measured gap, mostly an edge of absorption, by 0.7 eV on average, and was usually too wide.", "The remaining notes are on the crystal's structure and ground state.", "The gap in r²SCAN+U may be too narrow, but a U on Mo or W can also open a gap in a crystal that is really a metal.", "r²SCAN+U can choose the wrong magnetic order, or give one to a crystal that really has none."], "caution": "Some of these results are doubtful; see the notes after them.", "values": {"refractive_index_at_long_wavelengths": 1.48, "electronic_permittivity": 2.2, "refractive_index_at_589_nm": 1.5, "refractive_index_at_589_nm_by_polarisation": {"across c": 1.51, "along c": 1.47}, "birefringence_at_long_wavelengths": 0.035, "birefringence_at_589_nm": 0.042, "abbe_number": 44, "onset_of_direct_absorption_at_1_per_μm_eV": 3.8, "onset_above_band_gap_eV": 0.28, "onset_of_direct_absorption_at_10_per_μm_eV": 3.85, "direct_absorption_at_589_nm_per_μm": 0, "efficiency_of_an_ideal_solar_cell_0.5_μm_thick_by_direct_absorption_percent": 0.3}, "structure": {"cell": {"a": 5.499, "c": 5.717}, "sites": [["K", "1a", 0, 0, 0], ["V", "1d", "1/3", "2/3", 0.5], ["Mo", "1f", "2/3", "1/3", 0.5], ["F", "6l", 0.3608, 0.0027, 0.3064]], "relaxed_in": "r²SCAN+U (U = 1 eV on V and 2.7 eV on Mo)", "starting_structure": "a calculated one from the Alexandria database"}, "ground_state": {"method": "r²SCAN+U", "program": "dft", "energy_above_hull_meV_per_atom": 45, "magnetic_order": "ferrimagnetic"}, "notes_on_the_results": {"notes": ["Every transition is moved up by 0.68 eV, which makes the least direct gap 3.53 eV, as in HSE06. That is also its band gap, to within 0.02 eV.", "The transition across r²SCAN+U's least direct gap, at Γ, is forbidden or nearly so: its Kane energy 2|p|²/m is under 0.01 eV. No transition at that point up to 3.0 eV higher has a mean Kane energy of 1 eV.", "Some polarisation reaches 1 per μm at 3.80 eV, but from 4.02 to 4.82 eV none does, and only at 6.14 eV do they all. By axis, it is first reached at 3.80 eV across c and 6.11 eV along c. In between, the strongest absorption falls back to 0.10 per μm, at 4.48 eV.", "Up to 11 eV, the mean ε₂, smoothed by 0.1 eV, has peaks of 0.65 at 3.9 eV, 0.29 at 7.8 eV, 3.0 at 9.7 eV and 3.2 at 10.5 eV.", "A weaker band lies below the main absorption, and the onset at 1 per μm may be either's.", "The remaining notes are on the crystal's structure and ground state.", "The lowest calculated mixture of competing phases rests on the fitted energy of Mo, with which that metal's compounds are usually off by 0.1 eV for each of its atoms, and seldom by over 0.3. Alloys and other metal-rich compounds of Mo are left out in r²SCAN+U, and one of them might lower the mixture."]}, "run_times": {"this_property": ["HSE06 single point (9 atoms, 4×4×4 k-mesh, spin-polarised): 27 s on 16 vCPUs (Intel Xeon).", "r²SCAN+U single point with independent-particle optics (9 atoms, 392 k-points, 80 bands, k·p interpolation between the k-points, spin-polarised): 3.2 min on 4 vCPUs (Intel Xeon).", "r²SCAN+U single point with independent-particle optics (9 atoms, 392 k-points, 1 k-point for the optics, 26 empty bands, spin-polarised): 2.2 min on 4 vCPUs (Intel Xeon).", "Together these used 29 vCPU-minutes."]}}